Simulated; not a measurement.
{"formula": "WMo2Se4S2", "space_group": "P3m1", "property": "second-order optical susceptibility", "method": {"name": "r²SCAN perturbation theory to third order, for the electrons at low frequency with the ions held, on the structure from r²SCAN+rVV10", "program": "The DFT code, with our own scripts for the figures over directions", "known_error": "In our tests on CdTe, ZnGeP₂, GaAs and ZnO, whose gaps in r²SCAN are under 1.5 eV, the largest entries were 1.2, 1.2, 1.35 and 3.2 times those measured with infrared light (ZnO's by Zu et al., arXiv:2304.14532), and a smaller entry was far rougher."}, "notes": ["The response has local fields but no excitons, and keeps r²SCAN's own gap, which is about 1.2 eV on its k-mesh, though a mesh can miss the band edges.", "d is half of χ⁽²⁾, in Voigt's notation with x along a and z along c. Symmetry, and Kleinman's at low frequency, gives the entries that aren't listed, and all change sign in the inverted crystal.", "A powder's d is Kurtz and Perry's root mean square over orientations, which ignores phase matching. The largest d is a size, without its sign.", "The values leave out spin–orbit coupling."], "caution": "The crystal's structure or ground state is in some doubt; see the notes after the results.", "values": {"powder_d_pm_per_V": 9.22, "largest_d_with_pump_and_harmonic_polarised_alike_pm_per_V": 13.3, "light_polarised_for_that_d": "at θ = 81° from z and φ = −30° from x", "d_pm_per_V": {"d22": -12.7, "d33": 5.71, "d31": -2.34}, "refractive_indices_for_light_polarised": {"across c": 3.828, "along c": 2.331}, "miller_ratio_pm_per_V": 0.008}, "structure": {"cell": {"a": 3.255, "c": 19.965}, "sites": [["W", "1a", 0, 0, 0], ["Mo", "1a", 0, 0, 0.3498], ["Mo", "1b", "1/3", "2/3", 0.6801], ["Se", "1a", 0, 0, 0.5962], ["Se", "1a", 0, 0, 0.7639], ["Se", "1b", "1/3", "2/3", 0.2659], ["Se", "1b", "1/3", "2/3", 0.4337], ["S", "1b", "1/3", "2/3", 0.0769], ["S", "1b", "1/3", "2/3", 0.9231]], "relaxed_in": "r²SCAN+rVV10", "starting_structure": "a calculated one from the Alexandria database"}, "ground_state": {"method": "r²SCAN+rVV10", "program": "dft", "energy_above_hull_meV_per_atom": 21, "magnetic_order": "none"}, "notes_on_the_results": {"notes": ["Miller's ratio is the powder's d over the cube of the mean linear susceptibility. The run bounds its own numerical error at 0.11 pm/V in an entry of d.", "The remaining notes are on the crystal's structure and ground state.", "In a separate calculation of its elastic constants at 0 K, a strain lowered the structure's energy, so it came out mechanically unstable. These values are for it undistorted.", "At its size, the gap in r²SCAN+rVV10 is typically 20 to 40% too narrow, by our tests, and can be under half the real one."]}, "run_times": {"this_property": ["r²SCAN DFPT Raman tensors and χ⁽²⁾ with their ground state (9 atoms, 98 k-points, 338-point k-mesh for the density and further k-points of its own for the field's response): 2.3 min on 16 vCPUs (AMD EPYC)."]}}